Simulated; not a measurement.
{"formula": "Sc5Co2Rh", "space_group": "I4/mcm", "property": "magnetic ground state among collinear orders", "method": {"name": "r²SCAN", "program": "dft", "known_error": "On metals of V to Ni other than oxides and halides in our tests, it told rightly whether a magnet has a net moment or is an antiferromagnet in 82 of 96, made strong magnets' net moments 14% too large on average, and gave moments to 13 of 22 that have no magnetic order. Its competing phases and elements may have used any of our builds. Put on one zero, their energies agreed within 0.13 meV per atom in nine of ten, but about one magnetic run in fifty ended in another state."}, "notes": ["The moments are spins alone, and a site's is that within a sphere whose radius is about 0.4 of its atom's shortest bond.", "A label such as Sc1 counts that element's sites, in the structure's order.", "r²SCAN puts the magnetic metals Cr, Fe and Co too low in energy beside many of their compounds, so one that has been made can seem unstable, most of all where that element is among its competing phases.", "Plain r²SCAN's moments in the antiferromagnetic metals that we tested were about right where the measured ones are large, but 1 to 2 μB too high where those are about 2 μB or less. Plain r²SCAN also gives moments, small or large, to many metals that have no magnetic order."], "caution": "Some of these results are doubtful; see the notes after them.", "structure": {"cell": {"a": 6.583, "c": 13.619}, "sites": [["Sc", "4c", 0, 0, 0], ["Sc", "16l", 0.1775, 0.6775, 0.1432], ["Co", "8h", 0.3841, 0.8841, 0], ["Rh", "4a", 0, 0, 0.25]], "relaxed_in": "r²SCAN", "starting_structure": "a calculated one from the Alexandria database"}, "values": {"magnetic_order": "antiferromagnetic", "kind_of_order_is_decided_in_this_method": false, "net_moment_μB_per_formula_unit": 0.0, "site_moments_μB": {"Sc1": [0.2, -0.2], "Sc2": [0.11, -0.11], "Co": [0.79, -0.79]}, "list_of_orders": [{"order": "the ground state's order (spins opposed in none of the Co–Co pairs at 3.73 Å and all at 6.98 Å)", "energy_meV_per_magnetic_atom": -2.5}, {"order": "parallel spins on Co", "energy_meV_per_magnetic_atom": 0}, {"order": "spins opposed in half of the Co–Co pairs at 3.73 Å and none at 6.98 Å", "energy_meV_per_magnetic_atom": 7.0}, {"order": "spins opposed in half of the Co–Co pairs at 3.73 Å and all at 6.98 Å", "energy_meV_per_magnetic_atom": 7.3}]}, "ground_state": {"method": "r²SCAN", "program": "dft", "energy_above_hull_meV_per_atom": 53}, "notes_on_the_results": {"notes": ["By their coarse meshes of k-points, the list's energies can be several meV off.", "The magnetic order is undecided, since the lowest states are too close to rank with confidence. The values are for one of them. Spins are parallel out to 6.58 Å, and opposed in all of the Co–Co pairs at 6.98 Å and in none at 7.15 Å. The spins form alternating (001) layers, 6.8 Å apart.", "This is the lowest state found from 11 collinear starts. The list's distances and energies, per Co, are from rougher runs with fewer k-points, on the structure relaxed from parallel spins. With the full k-points, and relaxed only where that promised a gain, this state lies 2.3 meV per Co below the state whose large Co spins are parallel. Relaxing this order promised next to no gain, so its structure is the one to which the parallel start relaxed. The list leaves out the state without moments, which lies at +14.0."]}}